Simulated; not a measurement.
{"formula": "MgZr5Zn3", "space_group": "P6_3/mcm", "property": "altermagnetism and spin splitting", "method": {"name": "r²SCAN", "program": "dft", "known_error": "Its classing of a given order agreed with a second analysis for all 137 antiferromagnets in our tests, and r²SCAN overstated the largest splitting by 40% in the one metal that we set against photoemission (Yang et al., arXiv:2405.12575)."}, "notes": ["The remaining notes are on the crystal's structure and ground state.", "r²SCAN can give a metal moments that are too large, or that the real one lacks, and can choose the wrong order."], "structure": {"cell": {"a": 8.339, "c": 5.903}, "sites": [["Mg", "2b", 0, 0, 0], ["Zr", "4d", "1/3", "2/3", 0], ["Zr", "6g", 0.3297, 0, 0.25], ["Zn", "6g", 0.6613, 0, 0.25]], "relaxed_in": "r²SCAN", "starting_structure": "a calculated one from the Alexandria database"}, "values": {"is_altermagnet": true, "largest_spin_moment_within_a_sphere_μB": 0.57, "wave_type": "g", "mean_splitting_in_the_top_1_eV_of_filled_states_eV": 0.034, "mean_splitting_in_the_bottom_1_eV_of_empty_states_eV": 0.034, "largest_splitting_in_those_filled_states_eV": 0.288, "largest_spin_polarisation_of_a_current_percent": 0, "is_clearly_below_other_sorts_of_order": null, "best_other_order_less_best_altermagnet_meV_per_magnetic_atom": 17}, "ground_state": {"method": "r²SCAN", "program": "dft", "energy_above_hull_meV_per_atom": 25, "magnetic_order": "antiferromagnetic"}, "notes_on_the_results": {"notes": ["In the calculated order, spins are opposed in all of the Zr1–Zr1 pairs at 2.95 Å. An element's sites are numbered as they come in the structure. The real crystal's pattern can be another.", "It is an altermagnet, of g-wave type. No translation or inversion takes one spin's atoms to the other's, but a sixfold screw rotation does. So the two spins' bands are split, with a sign that changes across four surfaces through Γ. Of the orders that were searched, the best that isn't an altermagnet lies 17 meV per magnetic atom higher. That compares the best order of each sort on the structure and k-points of the search's rougher runs, and so leaves out what each gains by relaxing. An order that alternates from cell to cell is no altermagnet. For each of the 3 distinct ways to double the cell, the one that is most like this order was also run, with no atom moved from this order's own relaxed structure. The lowest of those, which alternates across the (100) planes, lies 18 meV per magnetic atom higher. The energy that is given for the best other order counts the lowest of the doubled cells too.", "The splittings leave out spin–orbit coupling, and are between each band and the same band of the other spin at its k-point. A mean splitting is over a mesh of 251 k-points that is skewed to keep off the planes where symmetry allows no splitting. The largest splitting found in the top 1 eV of the filled states is 0.29 eV, between −0.28 and +0.01 eV from the Fermi level, at a point near k = (0.34, 0.31, 0.14). Bands are paired in order of energy, which understates a splitting where they cross. By its symmetry, a current is unpolarised in every direction. Here k is in the reciprocal axes of the conventional cell."]}, "run_times": {"this_property": ["r²SCAN single point with band energies (18 atoms, 324 k-points, bands at 125 k-points, spin-polarised): 86 s on 16 vCPUs (Intel Xeon).", "r²SCAN single point, 6 runs (spin-polarised): from 43 s (18 atoms, 288 k-points) to 10 min (36 atoms, 144 k-points) on 16 vCPUs (Intel Xeon), summing to 28 min.", "Together these used 8.0 vCPU-hours."]}}